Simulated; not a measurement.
{"formula": "MnI2", "space_group": "P-3m1", "property": "the paramagnet's gap, local moments and mass enhancement, from its d electrons' repulsion", "method": {"name": "DFT+DMFT, starting from the crystal as relaxed in r²SCAN+U+rVV10 (U = 1.7 eV on Mn)", "program": "w2dynamics 1.1.5; Quantum ESPRESSO 7.5; TRIQS 4.0.2", "settings": {"double_counting": "following", "bands": "pbesol", "kelvin": 600, "anion_u": true}, "run_in": "PBEsol+DMFT at 600 K", "by_quantity": ["band gap: PBEsol+DMFT at 600 K, paramagnetic"], "in_general": "Dynamical mean-field theory solves open d shells' density–density repulsion by quantum Monte Carlo, without magnetic order, spin–orbit coupling or correlations between atoms. It starts from DFT, with a fixed U lowering anions' p levels. U is from linear response (±0.5 eV), and J 70% of the atom's. Gaps are mostly within 1 eV of measurement (Fe₂O₃'s is nearly doubled), γ within about threefold. Some Mott insulators stay metallic. This calculation starts from PBEsol's bands. In our tests its gaps on r²SCAN's and PBEsol's bands differed by up to about 0.8 eV, either way. On r²SCAN's its γ was lower in 9 of 10 metals, typically by 15%, and so further below measurement in 8. On r²SCAN's bands over a third of the high-spin oxides of Mn, Fe and Co didn't settle, and so got no values. On PBEsol's, the fluoride MnF₂'s gap is 2 to 4 eV too narrow. Quantum ESPRESSO gives the bands and U. TRIQS gives the orbitals and lattice sums, and w2dynamics the Monte Carlo, which TRIQS repeats. Our own scripts run the loop, fit the self-energy, and derive gaps, masses and γ.", "caveats": ["A broad band may give none, though it holds many states. The gap is found from a self-energy that is continued from imaginary frequencies, so gaps that differ by under about 0.4 eV may differ only by noise.", "Hund's coupling, the double counting and the use of a U on anions were chosen here to suit measured gaps, masses and heat capacities, perhaps including this crystal's."]}, "notes": ["DFT+DMFT of the paramagnet at 600 K, by w2dynamics and TRIQS on Quantum ESPRESSO's PBEsol bands without spin. The p levels are lowered by a fixed U, from linear response in other compounds: 3 eV on I. The d shells have U from linear response and J at 70% of the free atom's: 5.6 and 0.76 eV for Mn."], "structure": {"cell": {"a": 4.144, "c": 6.843}, "sites": [["Mn", "1a", 0, 0, 0], ["I", "2d", "1/3", "2/3", 0.2438]], "relaxed_in": "r²SCAN+U+rVV10 (U = 1.7 eV on Mn)", "starting_structure": "a calculated one from the Materials Project"}, "values": {"paramagnet's_state_by_DMFT_(insulator_semimetal_bad_metal_damped_metal_or_Fermi_liquid)": "insulator", "paramagnet's_gap_by_DMFT_in_eV": 4.2, "magnetic_ions'_share_of_the_states_at_the_poorer_edge_of_the_gap_by_DMFT_taken_as_0_if_there_is_no_gap_or_a_wide_band_sets_it_in_%": 19, "mass_enhancement_by_DMFT": null, "electronic_heat_capacity_coefficient_γ_by_DMFT_per_formula_unit_in_mJ/(mol_K²)": null, "paramagnet's_largest_lasting_local_moment_along_one_axis_by_DMFT_in_μB": 4.9, "largest_instantaneous_local_moment_along_one_axis_by_DMFT_in_μB": 4.88}, "notes_on_the_results": {"notes": ["The paramagnet is an insulator, with a gap of 4.2 eV, where the bands have none. In their nearest 0.5 eV, the main bodies of states are 19% Mn d on the filled side and 41% Mn d on the empty one. They begin 0.2 eV further apart than the gap's edges, so the few states that set it may be of another kind.", "Mn's d shell holds 5.10 electrons with its share of the bonds (5.78 in the bands), and that number fluctuates by ±0.35. Electrons in each orbital, lowest level first (x lies along a, and z at right angles to a and b): t₂g (dz²) 1.00; t₂g 1.00 × 2; eg 1.04 × 2.", "Mn's moment is 4.88 μB at any instant, as a root mean square along one axis, and 4.86 μB of that lasts rather than being screened. Its d states peak at about −4.4 and +2.9 eV from the middle of the gap. Peaks that lie over 1 eV away are rough, and may merge. A broad band may give none, though it holds many states. The gap is found from a self-energy that is continued from imaginary frequencies, so gaps that differ by under about 0.4 eV may differ only by noise."], "on_the_method": {"caveats": ["In their nearest 0.5 eV, the main bodies of states are 19% Mn d on the filled side and 41% Mn d on the empty one. They begin 0.2 eV further apart than the gap's edges, so the few states that set it may be of another kind."]}}, "run_times": {"this_calculation": ["Quantum ESPRESSO, DFPT@PBEsol linear-response Hubbard U with its ground state (3 atoms, 1 perturbed atom, coarse k- and q-meshes): 27 s on 16 vCPUs (Intel Xeon)."]}}